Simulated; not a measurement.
{"defect": "Al in place of Ga", "place": "2.1 Å into the amorphous InGa₃Zn₂O₈ from interface 1, amorphous InGa₃Zn₂O₈ under amorphous Al₂O₃", "stack": "amorphous Al₂O₃ on amorphous InGa₃Zn₂O₈", "series": ["Al on the Ga site of amorphous InGa₃Zn₂O₈ in a stack of amorphous Al₂O₃ on amorphous InGa₃Zn₂O₈, by its depth at interface 1, amorphous InGa₃Zn₂O₈ under amorphous Al₂O₃"], "model": "The clean cell has 270 atoms and is 11.0 × 11.0 Å in the plane. It repeats 14 Å of amorphous InGa₃Zn₂O₈ and 11 Å of amorphous Al₂O₃, with no vacuum. The periodic stack has 14 Å of amorphous InGa₃Zn₂O₈ and 11 Å of amorphous Al₂O₃, with two abrupt interfaces and no hydrogen. Both glasses were melted and quenched together, with walls to keep their cations from mixing, on the learned potential NEP89, and then annealed on the learned potential PET-MAD, while a restraint kept the layers from polarising along the normal. This one was chosen from 8 that r²SCAN relaxed, by their energies, gaps, built-in fields and odd coordinations. It was quenched as InGaZnO₄, and Ga then replaced half of the In, evenly in depth and on the sites with fewer neighbours. r²SCAN aged it by keeping whichever of 1022 local disturbances lowered it, and relaxed its atoms and its period at a fixed area. The glass rearranged on that replacement, with atoms moving by up to 2.2 Å, so a site may have other neighbours than in the InGaZnO₄ stack. It is one model of many possible local structures.", "method": "Plane-wave PAW DFT in our DFT code, with waves that fade out about a cutoff of 510 eV and end at 561, the one k-point (¼, ¼, ¼) and 0.01 eV of Gaussian smearing. The meta-GGA r²SCAN and the screened hybrid HSE06 each relaxed all the atoms, at a fixed lattice. The learned potential PET-MAD, which knows no charge, relaxed 48 starts near this site and proposed 16 forms. Rough neutral single points, and then the relaxed states' orbitals, suggested which charges could be stable with the Fermi level between about 0.0 and 3.1 eV on HSE06's scale below. No charge past ±4 was tried, nor past ±2 in a cell that differs from the clean one only by an O atom or an added H. r²SCAN relaxed the likeliest forms, and some that were built by rule, with the charge +4, +3, +2, +1, 0 or −1. In each charge that it held, it also relaxed any new form among the lowest two that another learned potential found from those forms and 32 or more distortions. That search had two rounds, whose starts and forms are counted together, repeats included. The second had more and other distortions, and handed up to twice as many forms to r²SCAN. HSE06 relaxed the lowest of them and further starts, with the charge 0 or −1. Each charge's lowest state was then solved again, in every functional, with a free spin and a search for lower electronic states. A charge counts only if it stays at the defect. Its periodic images are removed by this study's own solution of Komsa and Pasquarello's model, with a Gaussian charge and a fitted dipole between layers of calculated permittivity, lined up at the far atoms. As a check, HSE06 relaxed each state again in a cell of twice the area, without that search. A layer's band edges are calculated apart, in the same functional on a k-mesh, and lined up by the potential at its inner atoms. They are the bulk material's, and lack a thin layer's confinement, though a monolayer's are those of the lone sheet. A crystal's have r²SCAN's shift from spin–orbit coupling, which nothing else has, and a glass's lie in the tails of its bands. No energy has vibrations or temperature.", "known_errors": "Against 10 measured levels of dangling bonds at Si and SiC under SiO₂, HSE06 was 0.58 eV off on average (28% of the gap). That failed our check, as it did no better between like cases than predicting no change. On Si its +1/0 levels were on average 0.31 eV too low (28%), and its 0/−1 levels 0.13 eV too high (12%). On SiC those of a C adatom over a second-layer C, which may not be the measured centre, were 2.01 eV too high (62%). Against 46 measured levels of main-group defects in bulk crystals, placed in the middle of such stacks' channels, HSE06 gave a value for 43, and was 0.13 eV off on average (7% of the gap). That missed our marks, but beat predicting no change between like cases. Against 24 measured levels of transition metals placed likewise, HSE06 was 0.18 eV off on average (13% of the gap). That passed our check. Against 9 measured levels in insulators, which are less surely assigned, HSE06 gave a value for 7, and was 0.54 eV off on average (8% of the insulator's calculated gap), mostly too low. That missed our marks, but beat predicting no change between like cases. Against 36 measured valence offsets at insulators, HSE06 was 0.73 eV off on average (36% of their size), mostly too low. That missed our marks, but beat predicting no change between like cases. HSE06's isotropic hyperfine couplings were a median of 22% from 9 measured ones. That missed our marks, but beat predicting no change between like cases. A 4×4 k-mesh moved r²SCAN's formation energies of seven defects by up to 0.03 eV (about 1%) in a stack on Si that is 12 Å wide, and a Si vacancy's by 0.18 eV (about 5%) in one of 11 Å. The search for forms had one round unless the method says two, and it can miss a lower one, above all in a glass. After one round, a harder search put some charge over 0.1 eV lower in r²SCAN in 18 of 70 random defects, by 0.55 eV on average (19% of those formation energies) and up to 1.3. After two, a third round did so in 8 of 50 others, by 0.47 eV on average (23% of those formation energies) and up to 1.0. A state with fewer than two unpaired electrons had our DFT code's light search for lower electronic states, and its standard one lowered none of 180 such states. In 139 defects, VASP's r²SCAN levels on the same structures differed by 0.02 eV on average (0.8% of the first layer's HSE06 gap).", "notes": ["None of the other charges that were tried gave HSE06 a deep level in that range. This cell can't show a shallow level.", "In HSE06 the valence band of amorphous Al₂O₃ reaches into the gap of amorphous InGa₃Zn₂O₈, to 0.25 eV, so a level or a Fermi level under that lies in that band."], "conventions": "Edges, levels and orbitals count from each functional's own valence edge of amorphous InGa₃Zn₂O₈, where that layer comes nearest to the defect. A formation energy has the Fermi level there, and exchanges atoms with fcc Al and α-Ga. A solid element has its r²SCAN structure, a dense k-mesh, and no spin unless it's Cr, Mn, Fe, Co or Ni. A hybrid's energy for a metal is a doubtful zero, as the program often warned there of an unstable state, and its search lowered Co and Ni by 0.1 to 0.3 eV an atom. Atoms keep their numbers in the clean stack. The near atoms' places count from the defect's centre, with z across the layers. Each is at its periodic image nearest that, so a bond may cross the cell's edge. An IAO charge is an atom's charge in our DFT code's intrinsic atomic orbitals.", "the_site_in_the_clean_stack_in_HSE06": {"atoms": [{"atom": "Ga3", "bonds_angstrom": ["O 1.845", "O 1.851", "O 1.891", "O 1.931"], "bond_angles_degrees": [92.4, 98.8, 101.4, 102.1, 127.6, 139.3], "iao_charge": 1.11}]}, "band_edges_eV": {"HSE06": {"amorphous InGa₃Zn₂O₈": {"valence": 0.0, "conduction": 2.86}, "amorphous Al₂O₃": {"valence": 0.25, "conduction": 5.69}}, "HISS": {"amorphous InGa₃Zn₂O₈": {"valence": 0.0, "conduction": 3.81}, "amorphous Al₂O₃": {"valence": 0.19, "conduction": 6.7}}, "TASK": {"amorphous InGa₃Zn₂O₈": {"valence": 0.0, "conduction": 2.71}, "amorphous Al₂O₃": {"valence": 0.14, "conduction": 6.26}}, "r²SCAN": {"amorphous InGa₃Zn₂O₈": {"valence": 0.0, "conduction": 1.71}, "amorphous Al₂O₃": {"valence": 0.18, "conduction": 4.55}}}, "lowest held charges as the Fermi level rises through the gap of amorphous InGa₃Zn₂O₈": {"HSE06": ["0"], "HISS": ["0"], "TASK": ["0"], "r²SCAN": ["0"]}, "charge_states": [{"charge": "0", "formation_energy_eV": {"HSE06": -2.69, "HISS": -2.87, "r²SCAN": -2.76}, "in_HSE06": {"net_spin_moment_mu_B": 0, "atoms": [{"atom": "Al271", "bonds_angstrom": {"O138": 1.773, "O266": 1.783, "O268": 1.824, "O246": 1.85}, "bond_angles_degrees": [93.1, 99.5, 101.4, 102.2, 127.0, 138.3], "iao_charge": 1.29}], "new_bonds_angstrom": {"O138–Al271": 1.77, "O246–Al271": 1.85, "O266–Al271": 1.78, "O268–Al271": 1.82}, "largest_move_of_a_host_atom_angstrom": {"within 5 Å": 0.1, "beyond": 0.04}, "included_correction_for_periodic_images_eV": 0.0, "near_atoms_angstrom": {"Al271": [0.0, 0.0, 0.0], "O138": [1.57, 0.52, 0.65], "O266": [0.4, -0.06, -1.74], "O268": [-0.94, 1.07, 1.14], "O246": [-0.81, -1.64, 0.24], "O103": [-2.39, 0.55, -1.16], "Ga12": [-2.26, 1.91, 0.1], "Zn47": [-0.33, -2.21, 1.99], "Al180": [-0.7, 1.14, 2.99], "Ga6": [1.0, -1.5, -2.77], "O226": [-0.25, -0.65, 3.24], "Zn59": [3.34, -0.05, -0.04], "Ga18": [-1.38, -2.97, -0.93], "Ga14": [2.27, 1.87, 1.75], "Zn41": [-1.65, 0.34, -3.09], "O216": [1.54, -2.7, 1.93], "O85": [0.01, -3.04, -2.13]}}, "change of HSE06's formation energy in a cell of twice the area, eV": -0.01}], "to_add_to_HSE06's_formation_energies_eV": {"with Al from amorphous Al₂O₃ that is in equilibrium with the element O": 7.49}, "charges_tried_and_not_held": {"HSE06": {"−1": "an electron lay in the stack's own empty states, wholly or in part"}, "r²SCAN": {"+4": "a hole lay in the stack's own filled states, wholly or in part", "+3": "the charge or a change of bonds went elsewhere in the stack", "+2": "a hole lay in the stack's own filled states, wholly or in part", "+1": "the charge or a change of bonds went elsewhere in the stack", "−1": "an electron lay in the stack's own empty states, wholly or in part"}}, "agreement_of_the_functionals": {"formation_energies_of_one_sign": "1 of 1"}, "run_times": ["r²SCAN relaxation in our DFT code, 9 runs (270 atoms): 85 to 1,025 s each on 16 vCPUs (AMD EPYC).", "search of the defect's forms with the learned potential PET-MAD, 2 runs (270 atoms): 233 to 353 s each on 16 vCPUs (AMD EPYC, Intel Xeon).", "r²SCAN single point with a search for lower states in our DFT code, 2 runs (270 atoms): 137 to 242 s each on 16 vCPUs (AMD EPYC).", "r²SCAN rough single points on the proposed forms in our DFT code, 4 runs (270 atoms): 118 to 182 s each on 16 vCPUs (AMD EPYC).", "relaxations with a learned potential, and not DFT, 2 runs (270 atoms): 8 to 16 s each on one shared H100.", "HSE06 relaxation in our DFT code, 4 runs (270 to 540 atoms): 16 to 37 s each on one H200.", "HSE06 single point with a search for lower states in our DFT code (270 atoms): 588 s on 32 vCPUs (AMD EPYC).", "HSE06 single point with a search for lower states in our DFT code (270 atoms): 38 s on one H200.", "HISS single point with a search for lower states in our DFT code (270 atoms): 71 s on one H100.", "HISS single point with a search for lower states in our DFT code (270 atoms): 559 s on 32 vCPUs (AMD EPYC).", "TASK single point with a search for lower states in our DFT code, 2 runs (270 atoms): 145 to 227 s each on 16 vCPUs (AMD EPYC).", "HSE06 relaxation in our DFT code (540 atoms): 1,975 s on 60 vCPUs (Intel Xeon)."]}